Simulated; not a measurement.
{"formula": "NbFeRu2", "space_group": "Fm-3m", "property": "plasma frequency and Fermi velocity", "method": {"name": "r²SCAN", "program": "The DFT code and BoltzTraP2 26.3.1", "known_error": "In our tests on 28 metals, its plasma frequencies missed the measured ones by 13% in the median and were mostly too high, most of all in the magnets Fe and FeSn, at 1.7 and 2.6 times the measured."}, "notes": ["BoltzTraP2 interpolated the bands from 286 irreducible k-points. The sums over the Fermi surface are at 300 K, without spin–orbit coupling. The plasma frequency is Drude's, unscreened. All electrons are taken to have one mean free path λ, which isn't calculated. Correlations that make electrons heavier are left out.", "These are the figures of the magnetic order that is given, and can change much with that order.", "The remaining notes are on the crystal's structure and ground state.", "r²SCAN can give a metal moments that are too large, or that the real one lacks, and can choose the wrong order."], "caution": "The crystal's structure or ground state is in some doubt; see the notes after the results.", "values": {"plasma_frequency_eV": 4.08, "rms_fermi_velocity_1e5_m_per_s": 5.9, "resistivity_times_mean_free_path_1e-16_ohm_m2": 18.3, "spin_polarisation_of_current_percent": -21}, "structure": {"cell": {"a": 6.153}, "sites": [["Nb", "4a", 0, 0, 0], ["Fe", "4b", 0.5, 0.5, 0.5], ["Ru", "8c", 0.25, 0.25, 0.25]], "relaxed_in": "r²SCAN", "starting_structure": "a calculated one from the Alexandria database"}, "ground_state": {"method": "r²SCAN", "program": "dft", "energy_above_hull_meV_per_atom": 0, "magnetic_order": "ferromagnetic"}, "notes_on_the_results": {"notes": ["The mean plasma frequency is 2.57 eV for the majority spin and 3.17 eV for the minority spin, which add in squares. In these sums the two spins have 0.10 and 0.17 states per eV and atom, with root-mean-square velocities of 6.14 and 5.76 × 10⁵ m/s. With one relaxation time, the current's spin polarisation is 21%, in favour of the minority spin.", "The remaining notes are on the crystal's structure and ground state.", "The ground state leaves out spin–orbit coupling, which is strong on Ru, and can change or remove the moments, and with them the order and any gap."]}, "run_times": {"this_property": ["r²SCAN single point with band energies, 5 runs (4 atoms, 15×15×15 k-mesh, spin-polarised): from 25 s to 50 s (both of those: bands at 320 k-points) on 4 vCPUs (Intel Xeon), summing to 2.6 min.", "BoltzTraP2, band interpolation and Boltzmann transport, 3 runs (4 atoms, 9 bands): from 18 s (56 irreducible k-points) to 19 s (120 irreducible k-points) on 4 vCPUs (AMD EPYC), summing to 55 s.", "Together these used 14 vCPU-minutes."]}}